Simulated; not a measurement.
{"formula": "PbYInBr6", "space_group": "P-31c", "property": "spin–orbit splittings at the band edges", "method": {"name": "r²SCAN with spin–orbit coupling", "program": "dft", "known_error": "In our tests on 11 semiconductors with no atom heavier than tellurium, r²SCAN's split-off energies were typically 5% under the measured ones (in Carrier and Wei, arXiv:cond-mat/0403409), while its gaps are usually too narrow, and its spin splittings have had only one test against measurement (Sakano et al., arXiv:1205.3005)."}, "notes": ["The bands, and so the gap, were made self-consistent with spin–orbit coupling, with no atom moved.", "The crystal has an inversion, which with time reversal keeps every level twofold, so no band's spins are split.", "Coordinates of k are in the reciprocal axes of the conventional cell.", "The remaining notes are on the crystal's structure and ground state.", "The gap of a halide in r²SCAN+rVV10 is typically 25 to 35% too narrow, by our tests.", "With spin–orbit coupling a gap in r²SCAN+rVV10 is usually too narrow, so it needn't be nearer the real one than the gap without."], "values": {"r²SCAN_gap_without_the_coupling_eV": 3.34, "r²SCAN_gap_with_the_coupling_eV": 2.65, "valence_top_at": "Γ", "conduction_bottom_at": "near k = (0.33, 0.33, 0.17)", "valence_spin_splitting_meV": 0, "valence_spin_splitting_coefficient_α_eV_Å": 0, "conduction_spin_splitting_meV": 0, "conduction_spin_splitting_coefficient_α_eV_Å": 0}, "structure": {"cell": {"a": 7.541, "c": 13.361}, "sites": [["Pb", "2c", "1/3", "2/3", 0.25], ["Y", "2d", "2/3", "1/3", 0.25], ["In", "2b", 0, 0, 0], ["Br", "12i", 0.0221, 0.3759, 0.6277]], "relaxed_in": "r²SCAN+rVV10", "starting_structure": "a calculated one from the Alexandria database"}, "ground_state": {"method": "r²SCAN+rVV10", "program": "dft", "energy_above_hull_meV_per_atom": 36, "magnetic_order": "none"}, "notes_on_the_results": {"notes": ["Without the coupling, neither edge is a threefold level that lies clear of the other bands, so no split-off energy is given."]}, "run_times": {"this_property": ["r²SCAN single point, 2 runs (18 atoms): 12 s (18 k-points) and 22 s (75 k-points) on 4 vCPUs (Intel Xeon).", "r²SCAN single point with band energies, 4 runs (18 atoms, 18 k-points): from 8 s (bands at 25 k-points) to 17 s (bands at 19 k-points) on 16 vCPUs, summing to 44 s.", "r²SCAN+SOC single point with band energies (18 atoms, 18 k-points, with a search for the band edges over many further k-points): 16 s on 16 vCPUs (Intel Xeon).", "Together these used 18 vCPU-minutes."]}}